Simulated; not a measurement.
{"formula": "CuBC4N4", "space_group": "P-43m", "property": "electric field gradients and quadrupole couplings", "method": {"name": "r²SCAN", "program": "dft", "known_error": "In our tests on 74 crystals, 83 quadrupole couplings of various elements lay typically 10% from the measured ones, and within 25% four times in five, though small ones can be far off."}, "notes": ["The gradients are for atoms at rest. Vzz is the tensor's principal value of largest size. A coupling is the size of eQVzz/h, for the isotope's tabulated quadrupole moment Q (Stone, IAEA, INDC(NDS)-0833, 2021).", "The remaining notes are on the crystal's structure and ground state.", "The gap in r²SCAN is typically 20 to 30% too narrow, by our tests."], "structure": {"cell": {"a": 5.385}, "sites": [["Cu", "1a", 0, 0, 0], ["B", "1b", 0.5, 0.5, 0.5], ["C", "4e", 0.3303, 0.3303, 0.3303], ["N", "4e", 0.2067, 0.2067, 0.2067]], "relaxed_in": "r²SCAN", "starting_structure": "a measured one from the Crystallography Open Database"}, "values": {"sites": {"Cu": {"Vzz_1e21_V_per_m2": 0.0}, "B": {"Vzz_1e21_V_per_m2": 0.0}, "C": {"Vzz_1e21_V_per_m2": -4.41, "asymmetry": 0.0}, "N": {"Vzz_1e21_V_per_m2": -6.59, "asymmetry": 0.0, "Vzz_axis": "along ⟨111⟩ (towards a neighbouring C)", "isotope": "14N", "quadrupole_coupling_size_MHz": 3.25, "highest_NQR_line_MHz": 2.44}}}, "ground_state": {"method": "r²SCAN", "program": "dft", "energy_above_hull_meV_per_atom": 492, "magnetic_order": "none"}, "notes_on_the_results": {"notes": ["Among the atoms of N, Vzz lies along 4 different directions.", "By Löwdin's projections, N's p orbital along the axis of Vzz holds 1.50 electrons, and the two across it 1.16 each on average. These counts move charge from anions to cations, so they compare only between sites with like neighbours, and to about 0.03 electron. In our tests such counts followed large changes of a gradient, but not always those of about 10%."]}, "run_times": {"this_property": ["r²SCAN single point with electric field gradients (10 atoms, 256 k-points): 7 s on 4 vCPUs (AMD EPYC).", "r²SCAN single point (10 atoms, 256 k-points): 7 s on 4 vCPUs (AMD EPYC).", "Together these used 56 vCPU-seconds."]}}